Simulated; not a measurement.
{"series": "Capture at the levels of Be_Ga–S_O in β-Ga₂O₃", "what_changes": "the charge", "about": "These values are gathered from the members' own records, and the series may have further members that aren't given here. A pair of members is compared in the methods that have both. The methods disagree on it if two put it in opposite orders, each by more than any stated margin, and it's otherwise too close to tell if one is within that margin. Signs are counted likewise. A percentage is null where the mean size is within the margin. Agreement between methods doesn't show that they're right.", "quantities": [{"quantity": "the level above the valence band, in eV", "methods_and_checks": ["DFT, in supercells of 120 to 224 sites, with the screened hybrid HSE06, r²SCAN with 1/ε∞ of exact exchange (DD-r²SCAN), the middle-range hybrid HISS and plain r²SCAN. Each has its own band edges and its own curves, along the line between the two charges' minima. A small v is a vacancy. HSE06's levels passed their lab check, missing 55 measured ones, mostly in Si, Ge and GaN, by 0.13 eV on average (10% of the gap), while HISS's and r²SCAN's failed it. HSE06's differences within a host missed by 0.14 eV, nearly their own mean size, its only three in oxides were about 0.4 eV too shallow, and no gate oxide or silicon nitride was checked."], "members": [{"member": "(+2/+1)", "note": "It lies on site 1 of Ga's 2 kinds (4 O at a mean 1.84 Å in the crystal) and site 1 of O's 3 kinds (3 Ga at a mean 1.91 Å in the crystal). +2 is never the stable charge.", "HSE06": 1.18, "DD-r²SCAN": 1.87, "HISS": 1.77, "r²SCAN": 0.43}, {"member": "(+1/0)", "note": "It lies on site 1 of Ga's 2 kinds (4 O at a mean 1.84 Å in the crystal) and site 1 of O's 3 kinds (3 Ga at a mean 1.91 Å in the crystal). 0 is never the stable charge. Its own record has further notes.", "HSE06": 2.24, "DD-r²SCAN": 2.77, "HISS": 2.85, "r²SCAN": 1.12}, {"member": "(0/-1)", "note": "It lies on site 1 of Ga's 2 kinds (4 O at a mean 1.84 Å in the crystal) and site 1 of O's 3 kinds (3 Ga at a mean 1.91 Å in the crystal). 0 is never the stable charge.", "HSE06": 1.95, "DD-r²SCAN": 2.68, "HISS": 2.6, "r²SCAN": 1.21}], "agreement": {"margin": 0.03, "all methods": {"on_each_member's_sign": {"agree": 3, "disagree": 0}}, "DD-r²SCAN against HSE06": {"on_each_member's_sign": {"agree": 3, "disagree": 0}, "on_each_pair's_order": {"agree": 3, "disagree": 0}, "mean_difference": 0.65, "mean_absolute_difference_as_percent_of_the_mean_size": 36.3, "mean_absolute_difference_in_changes_between_members_as_percent_of_their_mean_size": 18.9}, "HISS against HSE06": {"on_each_member's_sign": {"agree": 3, "disagree": 0}, "on_each_pair's_order": {"agree": 3, "disagree": 0}, "mean_difference": 0.617, "mean_absolute_difference_as_percent_of_the_mean_size": 34.5, "mean_absolute_difference_in_changes_between_members_as_percent_of_their_mean_size": 5.7}, "r²SCAN against HSE06": {"on_each_member's_sign": {"agree": 3, "disagree": 0}, "mean_difference": -0.87, "mean_absolute_difference_as_percent_of_the_mean_size": 48.6, "mean_absolute_difference_in_changes_between_members_as_percent_of_their_mean_size": 35.8}}}, {"quantity": "the mean of the two charges' relaxation energies, in eV", "methods_and_checks": ["DFT, in supercells of 120 to 224 sites, with the screened hybrid HSE06, r²SCAN with 1/ε∞ of exact exchange (DD-r²SCAN), the middle-range hybrid HISS and plain r²SCAN. Each has its own band edges and its own curves, along the line between the two charges' minima. A small v is a vacancy. These missed their lab check: 20 in HSE06, mostly in GaN, were too large by 0.17 eV on average (53% of their mean), as an offset and not a factor, though changes within a host were good to 28%."], "members": [{"member": "(+2/+1)", "note": "It lies on site 1 of Ga's 2 kinds (4 O at a mean 1.84 Å in the crystal) and site 1 of O's 3 kinds (3 Ga at a mean 1.91 Å in the crystal). +2 is never the stable charge. r²SCAN's rests on an extended curve.", "HSE06": 1.12, "HISS": 1.27, "r²SCAN": 0.96}, {"member": "(+1/0)", "note": "It lies on site 1 of Ga's 2 kinds (4 O at a mean 1.84 Å in the crystal) and site 1 of O's 3 kinds (3 Ga at a mean 1.91 Å in the crystal). 0 is never the stable charge. Its own record has further notes. HSE06's, DD-r²SCAN's, HISS's and r²SCAN's rest on an extended curve.", "HSE06": 2.61, "DD-r²SCAN": 2.93, "HISS": 3.14, "r²SCAN": 2.17}, {"member": "(0/-1)", "note": "It lies on site 1 of Ga's 2 kinds (4 O at a mean 1.84 Å in the crystal) and site 1 of O's 3 kinds (3 Ga at a mean 1.91 Å in the crystal). 0 is never the stable charge.", "HSE06": 1.03, "HISS": 1.14, "r²SCAN": 0.89}]}, {"quantity": "the classical barrier to capturing an electron, in eV, where the level is in the gap and the curves give one under 2.5", "methods_and_checks": ["DFT, in supercells of 120 to 224 sites, with the screened hybrid HSE06, r²SCAN with 1/ε∞ of exact exchange (DD-r²SCAN), the middle-range hybrid HISS and plain r²SCAN. Each has its own band edges and its own curves, along the line between the two charges' minima. A small v is a vacancy. These missed their lab check: half of 16 in HSE06 were 0.12 to 2.3 eV where the measured activation energy is under 0.09, so a high one doesn't show that the real capture is slow."], "members": [{"member": "(+2/+1)", "note": "It lies on site 1 of Ga's 2 kinds (4 O at a mean 1.84 Å in the crystal) and site 1 of O's 3 kinds (3 Ga at a mean 1.91 Å in the crystal). +2 is never the stable charge."}, {"member": "(+1/0)", "note": "It lies on site 1 of Ga's 2 kinds (4 O at a mean 1.84 Å in the crystal) and site 1 of O's 3 kinds (3 Ga at a mean 1.91 Å in the crystal). 0 is never the stable charge. Its own record has further notes. HSE06's, DD-r²SCAN's, HISS's and r²SCAN's rest on an extended curve.", "DD-r²SCAN": 0.04}, {"member": "(0/-1)", "note": "It lies on site 1 of Ga's 2 kinds (4 O at a mean 1.84 Å in the crystal) and site 1 of O's 3 kinds (3 Ga at a mean 1.91 Å in the crystal). 0 is never the stable charge."}]}, {"quantity": "the classical barrier to capturing a hole, in eV, where the level is in the gap and the curves give one under 2.5", "methods_and_checks": ["DFT, in supercells of 120 to 224 sites, with the screened hybrid HSE06, r²SCAN with 1/ε∞ of exact exchange (DD-r²SCAN), the middle-range hybrid HISS and plain r²SCAN. Each has its own band edges and its own curves, along the line between the two charges' minima. A small v is a vacancy. These missed their lab check: half of 16 in HSE06 were 0.12 to 2.3 eV where the measured activation energy is under 0.09, so a high one doesn't show that the real capture is slow."], "members": [{"member": "(+2/+1)", "note": "It lies on site 1 of Ga's 2 kinds (4 O at a mean 1.84 Å in the crystal) and site 1 of O's 3 kinds (3 Ga at a mean 1.91 Å in the crystal). +2 is never the stable charge.", "HSE06": 0.0, "HISS": 0.06, "r²SCAN": 0.07}, {"member": "(+1/0)", "note": "It lies on site 1 of Ga's 2 kinds (4 O at a mean 1.84 Å in the crystal) and site 1 of O's 3 kinds (3 Ga at a mean 1.91 Å in the crystal). 0 is never the stable charge. Its own record has further notes.", "HSE06": 0.02, "DD-r²SCAN": 0.01, "HISS": 0.01}, {"member": "(0/-1)", "note": "It lies on site 1 of Ga's 2 kinds (4 O at a mean 1.84 Å in the crystal) and site 1 of O's 3 kinds (3 Ga at a mean 1.91 Å in the crystal). 0 is never the stable charge. HSE06's, DD-r²SCAN's and r²SCAN's rest on an extended curve.", "r²SCAN": 0.06}]}]}